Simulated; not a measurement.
{"formula": "KSbCl4", "space_group": "C2/c", "property": "orbital make-up of the electronic states", "method": {"name": "r²SCAN+rVV10, with Löwdin's projections of the states", "program": "our DFT code", "known_error": "In our tests on 61 crystals, our DFT code and VASP agreed within 0.05 eV on a centre and 1 point on a share nine times in ten, but another choice of orbitals often changes a share by 10 to 60% of itself, and typically moves a centre by 0.1 eV, or by 0.3 for an early metal's d and 0.7 for a metal's p."}, "notes": ["Our DFT code projects the states on free atoms' orbitals, made orthogonal by Löwdin's method, and our own script averages over energy, so counts and shares are approximate.", "A shell's centre is the mean energy of the middle 80% of its filled states, over all its element's atoms, and its marks are the means around their 10% and 90% points. Its count includes its share of the bonds, so a formally empty shell has one too.", "Energies are from the valence-band top, and states are counted down to −17 eV. A shell may have gaps between its marks, so its centre is a mean and needn't be a level. Weight in a distant band can pull a mark far out, and the centre too.", "The shares of the highest filled and the lowest empty state are means over any states that are degenerate with them. Those within 0.3 eV can differ, since a flatter band nearby can outweigh that state.", "The rest of the states lies in shells that aren't named, such as most elements' outer s, or in no orbital, as between the atoms. Most metals' empty p shells aren't projected on, so their neighbours' counts and shares take in part of that weight.", "These states are calculated without spin–orbit coupling, which would split Sb 5p.", "The remaining notes are on the crystal's structure and ground state.", "The gap of a halide in r²SCAN+rVV10 is typically 25 to 35% too narrow, by our tests."], "caution": "The crystal's structure or ground state is in some doubt; see the notes after the results.", "values": {"filled_shells": {"K 3p": {"electrons_per_atom": 6.0, "centre_eV": -11.88, "lower_mark_eV": -11.9, "upper_mark_eV": -11.8}, "Sb 5s": {"electrons_per_atom": 1.9, "centre_eV": -7.29, "lower_mark_eV": -13.0, "upper_mark_eV": -0.5}, "Sb 5p": {"electrons_per_atom": 2.1, "centre_eV": null, "lower_mark_eV": null, "upper_mark_eV": -1.7}, "Cl 3p": {"electrons_per_atom": 5.5, "centre_eV": -2.0, "lower_mark_eV": -4.0, "upper_mark_eV": -0.9}}, "shares_within_0.3_eV_of_the_valence_band_top_percent": {"Cl 3p": 76, "Sb 5s": 15, "Sb 5p": 8, "the rest": 1}, "shares_within_0.3_eV_of_the_conduction_band_bottom_percent": {"Sb 5p": 57, "Cl 3p": 33, "Sb 5s": 1, "the rest": 10}, "shares_of_the_highest_filled_state_percent": {"Cl 3p": 77, "Sb 5s": 15, "Sb 5p": 8, "the rest": 1}, "shares_of_the_lowest_empty_state_percent": {"Sb 5p": 57, "Cl 3p": 33, "the rest": 10}}, "structure": {"cell": {"a": 8.919, "b": 13.855, "c": 6.447, "beta": 117.79}, "sites": [["K", "4e", 0, 0.1193, 0.25], ["Sb", "4e", 0, 0.4387, 0.25], ["Cl", "8f", 0.2794, 0.4292, 0.2103], ["Cl", "8f", 0.1087, 0.3208, 0.5586]], "relaxed_in": "r²SCAN+rVV10", "starting_structure": "a calculated one from the Alexandria database"}, "ground_state": {"method": "r²SCAN+rVV10", "program": "our DFT code", "energy_above_hull_meV_per_atom": 25, "magnetic_order": "none"}, "notes_on_the_results": {"notes": ["Part of Sb 5p lies far down, among the s bands, which pull its lower mark down to −14.5 eV, and can pull its centre too, which comes out at −4.86 eV, so neither is given as a value.", "The highest energy at which K 3p holds most of the states is −11.79 eV, and the next band begins 3.25 eV above that.", "The remaining notes are on the crystal's structure and ground state.", "The crystal's relaxation moved far from the starting structure."]}, "run_times": {"this_property": ["Our DFT code, r²SCAN+rVV10 single point with density of states (12 atoms, 5×5×5 k-mesh, 10×10×10 k-mesh for the density of states): 41 s on 16 vCPUs (AMD EPYC)."]}}